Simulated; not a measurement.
{"material": "amorphous In₆₁Ga₂₁Zn₁₀Sn₈ oxide", "family": "amorphous oxide semiconductors", "design": {"base": "In", "second": "Ga", "second_percent": 21, "third": "Sn", "third_percent": 8, "fourth": "Zn", "fourth_percent": 10}, "nominal_atomic_percent": {"Ga": 8.43, "In": 24.5, "O": 59.84, "Sn": 3.21, "Zn": 4.02}, "method": "The learned potential PET-MAD-S 1.6 cooled 6 melts of about 100 atoms (starting temperature 3000 to 3600 K) at 66 to 79 K/ps, with its pressure corrected to DFT's, to 45% of their starting temperature, and then to 300 K in a few ps. r²SCAN+rVV10 then relaxed each glass's atoms and volume at 0 K. Springs kept the hot anions from pairing. So fast a quench leaves more disorder than a real glass has, and the composition may really crystallise or unmix. VASP then calculated the cells in r²SCAN+rVV10 at one k-point, without spin. A cell counts as relaxed if no force is over 0.15 eV/Å. A learned potential proposes how the ions follow a strain or a field, and directions in which it slides are pinned. That can leave one cell's modulus a fifth too high. The moduli are Voigt's averages, an upper bound. Neighbours are counted within 1.32 times the cation's usual distance to its three nearest anions, and their means are over the cations. The mean bond length averages each kind of bond's median. The formation energy is from the elements' crystals and molecules, whose runs had their own cutoff and k-meshes, with no correction. The electrons' responses are plain r²SCAN's. ε∞ is from our DFT code, by perturbation theory on a 3×3×3 mesh, with the cells as VASP had relaxed them. The ions' part of κ is VASP's, with Born charges from a finite field at one k-point. The spectrum is VASP's, of independent electrons on a 3×3×3 mesh, with the empty bands raised by HSE06's shift. Tauc's line is fitted where α is 30,000 to 200,000 per cm, and no gap is given where it ends well below the cells' lowest transitions. The index is at 633 nm, from our DFT code's ε∞, with that spectrum's dispersion.", "check_against_measurements": {"summary": "Against measurements on dense films and bulk glasses of oxides and oxynitrides, this method's mean error, and its root-mean-square error in a change, were: density 1% low and 5% (45 cases); Young's modulus 18% low and 21% (29 cases); index 1% high and 3% (34 cases); dielectric constant κ 3% low and 37% (76 cases); Tauc gap 13% low and 23% (31 cases, and 1 with no value). Over amorphous materials of all sorts, they were 1% high and 2% for 50 bond lengths, and 1% high and 13% for 53 coordination numbers. No formation energy or thermal conductivity was compared. Those cases had ε∞ from VASP's finite field at one k-point, so the index and κ with our DFT code's ε∞ haven't been compared with measurements.", "properties": {"density": {"bar": "met", "least_change_taken_as_resolved": "12%"}, "Young's modulus": {"bar": "missed, with an error in a change of 21% (23% among films), against a bar of 11% and 64% for predicting no change", "least_change_taken_as_resolved": "26%"}, "refractive index": {"bar": "missed, with an error in a change of 4.1% among films, against a bar of 3.5% and 19% for predicting no change", "least_change_taken_as_resolved": "7%"}, "dielectric constant κ": {"bar": "missed, with an error in a change of 37% (45% among films), against a bar of 15% and 90% for predicting no change", "least_change_taken_as_resolved": "57%"}, "mean bond length": {"bar": "missed, with an error in a change of 2.7% among films, against a bar of 2% and 22% for predicting no change", "least_change_taken_as_resolved": "4%"}, "mean coordination number": {"bar": "missed, with an error in a change of 13% (15% among films), against a bar of 10% and 69% for predicting no change", "least_change_taken_as_resolved": "17%"}}}, "density_g_per_cm3": {"mean": 6.51, "standard_error": 0.057, "cells": 6}, "youngs_modulus_gpa": {"mean": 117.097, "standard_error": 5.44, "cells": 6}, "refractive_index": {"mean": 2.131, "standard_error": 0.01, "cells": 4}, "static_dielectric_constant": {"mean": 14.791, "standard_error": 0.683, "cells": 4}, "mean_coordination": {"mean": 5.32, "standard_error": 0.034, "cells": 6}, "mean_bond_length_angstrom": {"mean": 2.09, "standard_error": 0.003, "cells": 6}, "formation_energy_ev_per_atom": {"mean": -1.817, "standard_error": 0.006, "cells": 6}, "reuss_lower_bound_on_youngs_modulus_gpa": 108.126, "neighbours": {"Ga": {"O": {"number": 4.667, "median_distance_angstrom": 1.902}}, "In": {"O": {"number": 5.605, "median_distance_angstrom": 2.157}}, "O": {"Ga": {"number": 0.663, "median_distance_angstrom": 1.902}, "In": {"number": 2.295, "median_distance_angstrom": 2.157}, "Sn": {"number": 0.309, "median_distance_angstrom": 2.063}, "Zn": {"number": 0.304, "median_distance_angstrom": 2.023}}, "Sn": {"O": {"number": 5.842, "median_distance_angstrom": 2.063}}, "Zn": {"O": {"number": 4.542, "median_distance_angstrom": 2.023}}}, "notes_on_the_results": {"remarks": ["HSE06's highest filled and lowest empty levels at Γ, which may be a defect's, lie 2.36, 2.45, 2.38, 2.35 eV apart in the cells. It puts the six levels on each side of the gap 1.12 eV further apart, on average, than r²SCAN does.", "No Tauc gap is given, since the fitted line ends below the cells' lowest transitions.", "The cells' own indices are 2.113, 2.116, 2.139, 2.155, and those cells' mean density is 6.485 g/cm³."]}, "run_times": ["r²SCAN response to a field in our DFT code, 4 runs (97 to 102 atoms): 28 to 33 s each on one H100."]}